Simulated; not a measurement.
{"material": "amorphous SiO₂/largely crystalline HfO₂ with an oxide layer of 75% Sm and 25% Zr", "family": "dipole layers between amorphous silica and largely crystalline hafnia", "design": {"dopant": "Zr", "codopant": "Sm", "share": 75}, "added_cations_1e14_per_cm2": {"Sm": 5.44, "Zr": 1.81}, "method": "Learned potentials made this structure. NEP89 quenched the two films, and PET-MAD relaxed them, and then, with every mass set to 25 u, melted the middle of the stack at 5000 K, held it at 3200 K for 4.5 ps, cooled it to 1400 K in 9 ps and then to 100 K, and relaxed it. r²SCAN in our DFT code at 500 eV (PAW, Γ point, dipole correction) then relaxed it for up to 12 steps, towards 0.12 eV/Å. Atoms tagged 0 stayed where the potentials put them, and those tagged 2 moved as one body. The undoped stacks' and crystalline oxides' values were calculated beforehand in our DFT code, with the same PAW files. A threshold shift is the vacuum step of a blank, which is the same stack with a layer of HfO₂, less this stack's. The learned potential is poor for open 4f shells, so it melted Y in place of Sm, and only the DFT relaxation tells the two apart. There Sm is trivalent, with its 4f electrons held in the core, so their levels are left out of the gap.", "check_against_measurements": "This method missed its check: for six elements, differences between mean shifts were 0.32 V off, where 0.25 was allowed and predicting no change gives 0.44. That supports a large change's direction, and not its size. The other quantities are unchecked. No measured shift was compared for Sm. No measured shift was compared for Zr.", "limits": "There is no silicon channel, gate metal or fixed charge, and the layer was put at the interface by hand. The potentials have no explicit long-range electrostatics. PET-MAD's energies favour large dipoles more than r²SCAN's do, so it probably exaggerates differences between layers. The slab's free faces can set its gap. The melt's height is fixed by an assumed volume for each oxide, which the added thickness mostly repeats.", "note": "This is one small glass. Its step scatters from glass to glass by 0.6 to 1.2 V, depending on the layer, so only the mean of many is a prediction. A state's shares are as our DFT code divides it among the atoms, and another division would give other shares.", "caution": "Some of these results are doubtful; see the notes after them.", "zero_of_the_shifts": "The blank only adds HfO₂ to HfO₂, which should shift nothing, yet its vacuum step lies 0.26 ± 0.05 V from that of the stack with no layer, for an unknown cause. So the zero of these shifts is unsure by about that much, and those from the blank were mostly more negative than the measured ones.", "threshold_shift_of_all_cells_V": {"mean": -0.406, "standard_error": 0.067, "cells": 128, "mean_from_the_stack_with_no_layer": -0.142}, "r2SCAN": {"vacuum_step_hafnia_less_silica_eV": -0.356, "slab_gap_eV": 4.354, "highest_filled_state_shares": {"O": 0.93, "Si": 0.01, "Hf": 0.0, "Zr": 0.0, "Sm": 0.06}, "lowest_empty_state_shares": {"O": 0.57, "Si": 0.12, "Hf": 0.17, "Zr": 0.09, "Sm": 0.05}, "threshold_shift_V": -1.485, "largest_force_left_eV_per_angstrom": 0.152, "dopants": {"Sm": {"effective_coordination_number": 4.75, "oxygen_bond_angstrom": 2.289, "share_of_its_oxygens_on_Si": 0.48, "share_of_its_oxygens_on_Hf": 0.35}, "Zr": {"effective_coordination_number": 4.85, "oxygen_bond_angstrom": 2.038, "share_of_its_oxygens_on_Si": 0.11, "share_of_its_oxygens_on_Hf": 0.56}}, "Si_O_Si_bridges": 44, "oxygens_on_one_Si": 8, "O_O_bonds": 0}, "structure_from_the_learned_potentials": {"cell_angstrom": [10.5, 10.5, 29.0], "elements": "O Si O Si O O Si Si O Si O Si O O O O Si O O O O Si Si O O O Si O O O O O Si O O O O Si O O O O Si O O Si Si Si O O O Si O O Si O O O O O O Si Si O O O O O Si Si Si Si O Hf O O Hf O O O Hf Hf O O O Hf O Hf O Hf O O Hf O O O O Hf O O O O O Hf Hf O O Hf Hf O O Hf Hf O Hf O O Hf O O O O O O O O Hf O Hf O Hf O O O O O O Hf O O O Hf Hf Hf Zr O O Sm Sm Sm Zr Sm O O O Sm O O O Sm O O O O O", "tags": "001110000111110001010111100110010101011101101011111100110110000000000011112222222112121111212222121111112121222222222121111222211122121211112111111111111111111111111", "positions_angstrom": [[10.264, 2.8, 5.28], [2.263, 7.018, 6.824], [4.913, 5.555, 11.973], [0.674, 0.488, 12.223], [4.264, 8.341, 16.151], [3.798, 2.827, 8.069], [10.419, 5.594, 7.32], [8.931, 3.667, 5.788], [3.517, 6.931, 5.821], [6.243, 6.2, 11.311], [6.075, 2.187, 9.313], [4.461, 2.517, 9.494], [9.986, 4.607, 11.778], [4.207, 0.953, 10.015], [2.628, 7.058, 8.405], [5.298, 7.05, 7.645], [6.586, 6.3, 8.237], [0.422, 0.111, 10.692], [7.691, 7.498, 8.302], [8.992, 6.674, 10.472], [1.378, 5.684, 6.641], [3.359, 9.24, 12.286], [6.321, 9.362, 11.943], [9.391, 2.632, 9.925], [3.346, 8.411, 10.871], [4.754, 1.205, 6.128], [3.985, 2.627, 6.465], [6.621, 10.265, 10.608], [3.153, 8.297, 13.559], [5.816, 10.239, 8.098], [1.142, 0.468, 5.91], [6.193, 7.802, 11.46], [9.658, 3.0, 8.35], [4.827, 9.936, 12.418], [2.437, 2.69, 5.916], [2.852, 4.188, 12.892], [10.167, 6.987, 8.096], [9.09, 5.971, 11.937], [3.918, 3.484, 10.69], [7.382, 9.489, 13.09], [7.506, 3.908, 5.002], [0.986, 8.042, 10.21], [5.782, 0.551, 9.508], [3.308, 9.922, 7.22], [0.518, 2.129, 12.131], [5.055, 7.336, 6.058], [0.341, 9.438, 9.651], [9.054, 7.532, 9.13], [6.269, 5.769, 9.739], [8.422, 2.654, 12.468], [9.291, 9.095, 9.41], [3.503, 4.865, 11.591], [1.452, 8.335, 6.316], [1.031, 9.946, 8.316], [2.428, 7.336, 10.007], [2.345, 0.089, 12.405], [5.306, 8.948, 5.834], [2.595, 5.884, 10.727], [7.478, 5.482, 12.119], [5.923, 6.235, 5.192], [10.247, 4.506, 8.502], [1.723, 9.815, 6.895], [6.281, 4.722, 5.764], [6.855, 5.044, 7.253], [4.933, 3.802, 5.836], [8.547, 2.899, 7.171], [9.44, 5.187, 6.098], [0.447, 2.175, 7.765], [0.943, 2.064, 6.195], [4.836, 10.209, 6.792], [2.961, 8.049, 15.194], [9.663, 2.99, 11.546], [2.429, 5.422, 18.402], [0.58, 9.243, 18.807], [0.618, 6.412, 23.934], [0.613, 8.854, 23.996], [9.368, 2.466, 23.573], [2.364, 6.462, 21.976], [4.114, 6.411, 23.933], [2.365, 1.214, 21.992], [2.364, 7.708, 23.565], [4.085, 4.033, 18.698], [9.36, 0.08, 18.388], [9.365, 9.186, 22.183], [6.096, 0.003, 18.277], [5.867, 2.466, 23.573], [4.274, 7.867, 19.842], [5.818, 1.337, 19.833], [0.655, 7.825, 20.231], [2.455, 6.821, 19.857], [5.862, 6.466, 21.975], [2.828, 2.015, 14.905], [0.617, 5.049, 22.458], [2.365, 3.932, 22.176], [7.616, 8.854, 23.998], [0.616, 3.611, 23.992], [7.658, 7.809, 19.997], [9.365, 7.71, 23.566], [7.552, 2.594, 20.191], [4.161, 5.35, 20.323], [3.912, 0.396, 16.866], [9.513, 8.014, 18.277], [5.903, 5.309, 18.33], [9.431, 6.619, 19.852], [4.115, 10.301, 22.474], [0.638, 5.339, 20.283], [9.368, 6.462, 21.979], [0.713, 4.138, 18.442], [7.617, 10.302, 22.476], [5.867, 3.937, 22.178], [7.617, 1.169, 23.951], [2.366, 2.464, 23.574], [0.615, 10.301, 22.474], [9.369, 3.932, 22.174], [7.619, 5.048, 22.455], [0.619, 1.167, 23.95], [4.114, 8.852, 23.994], [9.297, 1.455, 19.901], [4.117, 1.166, 23.949], [5.326, 2.556, 13.861], [0.687, 4.1, 16.495], [7.59, 5.286, 20.339], [8.965, 2.575, 18.091], [5.867, 9.19, 22.186], [7.619, 3.611, 23.988], [5.866, 1.218, 21.992], [5.865, 7.708, 23.565], [4.121, 2.58, 20.146], [7.72, 9.184, 18.448], [7.625, 0.015, 20.298], [4.115, 5.048, 22.457], [2.364, 9.187, 22.183], [6.049, 7.933, 17.983], [9.366, 1.213, 21.993], [0.505, 2.589, 19.873], [7.614, 6.414, 23.929], [0.599, 0.058, 20.387], [2.322, 1.466, 19.794], [2.369, 8.374, 18.378], [4.024, 0.069, 19.983], [4.115, 3.609, 23.99], [7.578, 3.985, 18.739], [4.356, 9.247, 18.113], [5.928, 6.725, 19.843], [8.811, 1.143, 16.536], [9.297, 5.138, 18.449], [0.059, 1.147, 15.746], [3.602, 2.062, 12.846], [9.008, 8.84, 14.217], [5.257, 6.205, 16.299], [1.955, 0.577, 16.124], [7.177, 3.669, 13.938], [4.205, 4.12, 16.52], [9.437, 6.975, 13.118], [2.883, 6.44, 15.327], [5.128, 2.078, 16.087], [2.455, 2.864, 18.286], [6.69, 5.418, 15.103], [10.362, 10.176, 13.292], [2.348, 4.327, 15.284], [1.623, 0.41, 18.118], [8.187, 9.694, 16.276], [1.783, 9.121, 15.588], [7.365, 2.251, 15.693], [5.831, 2.746, 18.243]]}, "structure_after_r2SCAN": {"cell_angstrom": [10.5, 10.5, 29.0], "elements": "O Si O Si O O Si Si O Si O Si O O O O Si O O O O Si Si O O O Si O O O O O Si O O O O Si O O O O Si O O Si Si Si O O O Si O O Si O O O O O O Si Si O O O O O Si Si Si Si O Hf O O Hf O O O Hf Hf O O O Hf O Hf O Hf O O Hf O O O O Hf O O O O O Hf Hf O O Hf Hf O O Hf Hf O Hf O O Hf O O O O O O O O Hf O Hf O Hf O O O O O O Hf O O O Hf Hf Hf Zr O O Sm Sm Sm Zr Sm O O O Sm O O O Sm O O O O O", "tags": "001110000111110001010111100110010101011101101011111100110110000000000011112222222112121111212222121111112121222222222121111222211122121211112111111111111111111111111", "positions_angstrom": [[10.264, 2.8, 5.28], [2.263, 7.018, 6.824], [4.879, 5.625, 11.954], [0.688, 0.423, 12.049], [3.88, 8.093, 15.86], [3.798, 2.827, 8.069], [10.419, 5.594, 7.32], [8.931, 3.667, 5.788], [3.517, 6.931, 5.821], [6.25, 6.184, 11.29], [6.139, 2.176, 9.244], [4.549, 2.566, 9.452], [9.974, 4.496, 11.731], [4.26, 1.028, 10.052], [2.628, 7.058, 8.405], [5.298, 7.05, 7.645], [6.586, 6.3, 8.237], [0.368, 0.256, 10.503], [7.691, 7.498, 8.302], [9.027, 6.607, 10.449], [1.378, 5.684, 6.641], [3.362, 9.131, 12.138], [6.356, 9.326, 11.954], [9.384, 2.586, 9.89], [3.471, 8.377, 10.693], [4.754, 1.205, 6.128], [3.985, 2.627, 6.465], [6.62, 10.269, 10.626], [2.978, 8.118, 13.301], [5.816, 10.239, 8.098], [1.142, 0.468, 5.91], [6.289, 7.781, 11.412], [9.658, 3.0, 8.35], [4.817, 9.804, 12.409], [2.437, 2.69, 5.916], [2.789, 4.132, 12.727], [10.167, 6.987, 8.096], [9.092, 5.865, 11.9], [4.028, 3.592, 10.58], [7.408, 9.463, 13.1], [7.506, 3.908, 5.002], [1.019, 8.109, 10.248], [5.815, 0.553, 9.51], [3.308, 9.922, 7.22], [0.584, 2.078, 12.096], [5.055, 7.336, 6.058], [0.316, 9.452, 9.63], [9.05, 7.505, 9.14], [6.251, 5.741, 9.718], [8.462, 2.454, 12.394], [9.278, 9.062, 9.43], [3.498, 4.899, 11.529], [1.452, 8.335, 6.316], [1.031, 9.946, 8.316], [2.425, 7.346, 9.979], [2.329, -0.06, 12.143], [5.306, 8.948, 5.834], [2.546, 5.897, 10.696], [7.475, 5.398, 12.032], [5.923, 6.235, 5.192], [10.247, 4.506, 8.502], [1.723, 9.815, 6.895], [6.281, 4.722, 5.764], [6.855, 5.044, 7.253], [4.933, 3.802, 5.836], [8.547, 2.899, 7.171], [9.44, 5.187, 6.098], [0.447, 2.175, 7.765], [0.943, 2.064, 6.195], [4.836, 10.209, 6.792], [2.604, 7.806, 14.888], [9.685, 2.887, 11.506], [1.974, 5.036, 17.987], [0.166, 8.872, 18.462], [0.201, 5.999, 23.583], [0.196, 8.44, 23.645], [8.951, 2.052, 23.222], [1.947, 6.048, 21.624], [3.697, 5.998, 23.581], [1.948, 0.8, 21.64], [1.947, 7.294, 23.213], [3.648, 3.667, 18.351], [8.954, -0.241, 18.134], [8.948, 8.773, 21.831], [5.655, -0.291, 17.938], [5.45, 2.052, 23.222], [3.834, 7.458, 19.513], [5.407, 0.994, 19.514], [0.228, 7.43, 19.866], [2.013, 6.404, 19.487], [5.445, 6.052, 21.624], [2.529, 1.704, 14.597], [0.2, 4.635, 22.106], [1.948, 3.518, 21.825], [7.199, 8.441, 23.646], [0.199, 3.197, 23.641], [7.254, 7.422, 19.682], [8.948, 7.296, 23.215], [7.161, 2.204, 19.816], [3.716, 4.959, 19.961], [3.426, 0.026, 16.603], [9.075, 7.701, 17.922], [5.519, 4.961, 18.015], [9.011, 6.263, 19.495], [3.698, 9.887, 22.122], [0.206, 4.936, 19.909], [8.951, 6.048, 21.628], [0.206, 3.684, 18.114], [7.2, 9.888, 22.125], [5.45, 3.523, 21.827], [7.2, 0.755, 23.599], [1.949, 2.05, 23.223], [0.198, 9.887, 22.123], [8.952, 3.518, 21.823], [7.202, 4.635, 22.104], [0.202, 0.753, 23.599], [3.696, 8.439, 23.643], [8.937, 1.108, 19.627], [3.7, 0.753, 23.598], [5.212, 2.323, 13.629], [0.169, 3.547, 16.154], [7.191, 4.884, 19.988], [8.78, 2.31, 17.876], [5.45, 8.777, 21.835], [7.202, 3.197, 23.637], [5.449, 0.804, 21.64], [5.448, 7.295, 23.213], [3.686, 2.194, 19.798], [7.284, 8.873, 18.175], [7.193, -0.369, 19.965], [3.698, 4.634, 22.106], [1.947, 8.773, 21.832], [5.628, 7.622, 17.72], [8.949, 0.799, 21.642], [0.163, 2.211, 19.637], [7.197, 6.0, 23.577], [0.21, -0.339, 20.049], [1.915, 1.082, 19.454], [1.949, 8.005, 18.038], [3.606, -0.331, 19.658], [3.698, 3.196, 23.639], [7.187, 3.634, 18.387], [3.926, 8.892, 17.856], [5.516, 6.354, 19.524], [8.46, 0.839, 16.353], [8.865, 4.843, 18.051], [-0.441, 0.431, 15.361], [3.482, 1.954, 12.502], [9.14, 8.741, 14.249], [4.91, 5.947, 15.992], [1.581, 0.308, 15.799], [7.082, 3.493, 13.825], [3.862, 3.79, 16.208], [9.483, 6.794, 13.113], [2.461, 6.215, 14.988], [4.81, 1.678, 15.82], [2.033, 2.478, 17.916], [6.514, 5.33, 14.848], [10.402, 9.964, 12.972], [1.922, 4.053, 15.03], [1.137, 0.078, 17.766], [7.705, 9.484, 16.109], [1.37, 8.823, 15.237], [7.1, 2.118, 15.649], [5.419, 2.425, 17.968]]}, "notes_on_the_results": {"known_limit": "Where our DFT code holds a lanthanide's 4f shell in the core, it uses pslibrary's PAW files with an added f projector. That projector was set by agreement with VASP, so a repeat in VASP isn't wholly independent. "}, "run_times": ["melt and quench of 2 cells with the learned potential PET-MAD, 64 runs (165 atoms): 2,221 to 6,675 s each on 4 vCPUs (AMD EPYC, Intel Xeon).", "r²SCAN relaxation in our DFT code, 128 runs (165 atoms): 161 to 1,222 s each on 16 vCPUs (AMD EPYC, Intel Xeon).", "HSE06 single point in our DFT code, 4 runs (165 atoms): 526 to 1,057 s each on 16 vCPUs (AMD EPYC, Intel Xeon)."]}